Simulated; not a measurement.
{"step": "SiCl4* → SiCl3* + Cl*", "face": "W(110)", "about": "Part of a network of reactions for the thermal atomic layer deposition of W on itself. The slab was cut from the crystal at rev-vdW-DF2's lattice (a = 3.172 Å), and is 6.7 Å thick, with its lowest 50% of atoms held. In rev-vdW-DF2's tests of this slab with Cl, CO and an adatom, a finer k-mesh than the energies' moved an energy of adsorption by up to 0.04 eV (2.1%), a wider cell (where the site was the same) by 0.010 eV (0.5%), and more held layers by 0.02 eV (0.8%), where the percentages are of those energies' mean size.", "method": "Plane-wave PAW DFT in our DFT code. rev-vdW-DF2 made the structures and vibrations, from starts that learned potentials proposed, and r²SCAN+rVV10, optB88-vdW and RPBE are single points on those structures. optB88-vdW is close kin to rev-vdW-DF2, so their agreement shows little, and RPBE has no dispersion, so it binds large fragments too weakly. A star marks what is adsorbed. Each fragment is alone in its cell on a clean face, where a film that grows is crowded and rough. Energies are electronic, with no zero-point energy unless they say so. The slab is W64, with its lowest 32 atoms held, in a cell of 1.14 nm² by 25 Å, with a dipole correction. Its k-mesh is 3×3 for structures and 3×3 for energies, which are extrapolated from a Gaussian smearing of 0.2 eV. Each energy had a search for lower electronic states. rev-vdW-DF2's also tested for a magnet, and the other methods have spin only where it found one. Wavenumbers are with the slab held still, so by the reduced mass the stretch of a bond to one of its atoms is too low, by up to about half where that atom is much the lighter. Reactants and products are each at their lowest found, and apart, from runs that aren't among those timed here. For a metal complex that any cycle doses, a whole silane, H2, O2, O3 and N2O, that is only among the forms in which it lands from the gas. Free molecules and solids were relaxed in rev-vdW-DF2 too, in cells and meshes of their own, and each method has one cutoff for them and the slab. Atoms count as bonded within 1.22 times the sum of their covalent radii plus 0.1 Å, and hollows of different stacking aren't told apart.", "search": "The learned potential PET-MAD began 18 scans and 40 guesses with the bonds half made, and refined the lowest, which it also tried at 24 other places. Another learned potential climbed from 32 copies of the lowest tops. DFT tried 1 of the lowest paths, and a lower one may exist. Moves between sites and conformers are taken to be faster than the step. One calculator jumped between all these structures, which is the likely cause of any warning on its trajectory's energy.", "known_errors": ["Against 15 barriers of small molecules on Ru, Rh, Ir and NiAl, derived from measurements (three are those of functionals that match molecular beams, one of them RPBE), the mean absolute error was 0.41 eV (46% of the mean size) in rev-vdW-DF2, 0.50 (55%) in r²SCAN+rVV10, 0.35 (39%) in optB88-vdW and 0.16 (18%) in RPBE. On average rev-vdW-DF2 put the 7 from the gas 0.56 eV (77%) too low, the 5 splittings on the surface 0.29 eV (31%) too low and the 3 recombinations 0.28 eV (22%) too high. In rev-vdW-DF2, 29 differences between them of over 0.2 eV (0.87 on average) were 58% off, and 86% had the right sign. So rev-vdW-DF2 missed our pass mark (0.2 eV and 25%, with differences under 50% off and 85% right in sign). RPBE met it. Trends between faces are barely tested. No measured case had a halogen, a precursor or a large ligand, or was on Mo or a silicide.", "A random 162 steps were searched again on PET-MAD alone, about three times as hard and from another seed. In rev-vdW-DF2 its top was over 0.1 eV lower (about 14% of a typical barrier) in 24, and that much higher in 11. Only 10 of the lower ones were converged saddles that lead to the products, and those were at most 0.5 eV lower.", "As a test of the program alone, VASP made r²SCAN+rVV10 single points on the same structures for 1099 steps of smaller fragments without spin. Its barriers differed from our DFT code's by a mean 0.004 eV (0.6% of their mean size), and by at most 0.03."], "outcome": "The top is a saddle that was converged on DFT's forces, with a negative curvature along its mode. DFT relaxations from its two sides gave the structures before and after it. Those could stop at 0.05 eV/Å, so either may be a shelf and no true minimum. The saddle's mode hardly changes the reacting Si–Cl distance, so it's mainly another motion, such as a turn, a slide or an approach to the slab.", "top_above_the_reactants_eV": {"rev-vdW-DF2": 0.07, "r²SCAN+rVV10": 0.08, "optB88-vdW": 0.11, "RPBE": 0.14, "range": "0.07 eV, of values near zero (0.04 eV without RPBE)"}, "top_above_the_free_molecule_eV": {"rev-vdW-DF2": -0.52, "r²SCAN+rVV10": -0.66, "optB88-vdW": -0.51, "RPBE": 0.75, "range": "1.41 eV, 231% of their mean size (0.15 eV without RPBE)", "signs": "differ, but only by RPBE's"}, "reaction_energy_eV": {"rev-vdW-DF2": -2.68, "r²SCAN+rVV10": -2.82, "optB88-vdW": -2.59, "RPBE": -2.48, "range": "0.34 eV, 13% of their mean size (0.23 eV without RPBE)", "signs": "agree"}, "rates": {"about": "By transition-state theory, at kT/h over the highest in free energy of the top and the two sides, with no tunnelling, diffusion or count of equivalent paths. Where two fragments meet, a constant is per site, and is to be multiplied by both coverages. The adsorbate's atoms vibrate harmonically on a rigid slab, with imaginary modes and those under 50 cm⁻¹ raised to that, which understates the entropy of what is loosely bound.", "°C": [200, 300, 400], "forward": {"rev-vdW-DF2_zero_point_change_to_the_top_eV": -0.01, "rev-vdW-DF2_prefactor_over_the_top_at_300_°C_per_s": "2.1e+12", "log10_rate_constant_per_s": {"rev-vdW-DF2": [11.7, 11.8, 11.9], "r²SCAN+rVV10": [11.6, 11.7, 11.8], "optB88-vdW": [11.3, 11.5, 11.6], "RPBE": [10.9, 11.2, 11.4], "range": [0.8, 0.6, 0.5], "range_without_RPBE": [0.4, 0.3, 0.3]}}, "backward": {"rev-vdW-DF2_zero_point_change_to_the_top_eV": 0.0, "rev-vdW-DF2_prefactor_over_the_top_at_300_°C_per_s": "7.7e+12", "log10_rate_constant_per_s": {"rev-vdW-DF2": [-16.4, -11.3, -7.7], "r²SCAN+rVV10": [-18.1, -12.7, -8.9], "optB88-vdW": [-15.9, -10.8, -7.3], "RPBE": [-15.1, -10.2, -6.8], "range": [3.0, 2.5, 2.1], "range_without_RPBE": [2.2, 1.9, 1.6]}}, "from_the_gas": {"about": "Of an ideal gas that is trapped at every collision, and then either leaves or takes this step, on 15 sites a nm².", "collisions_per_site_and_s_at_10_Pa": [6200.0, 5600.0, 5200.0], "log10_chance_per_collision": {"rev-vdW-DF2": [0.0, -0.1, -0.2], "r²SCAN+rVV10": [0.0, 0.0, 0.0], "optB88-vdW": [0.0, -0.1, -0.2], "RPBE": [-12.0, -10.4, -9.2], "range": [12.0, 10.4, 9.2], "range_without_RPBE": [0.0, 0.1, 0.2]}}}, "in_rev-vdW-DF2": {"apart": {"SiCl4*": "Cl to 1 W (×3)", "Cl*": "Cl to 3 W", "SiCl3*": "Cl to 1 W (×2); Si to 3 W"}, "along_the_path": {"before": {"eV_against_the_top_on_the_structures_mesh": -0.08, "parting_Si2–Cl4_Å": 2.06, "bonded": "Cl to 1 W (×3)"}, "top": {"eV_against_the_top_on_the_structures_mesh": 0.0, "parting_Si2–Cl4_Å": 2.08, "bonded": "Cl to 1 W (×3)"}, "after": {"eV_against_the_top_on_the_structures_mesh": -2.36, "parting_Si2–Cl4_Å": 3.27, "bonded": "Si to 3 W; Cl to 1 W (×2); Cl to 3 W"}}, "at_the_top": {"bonds_to_the_slab_Å": {"Cl3–W(s)": [2.66], "Cl4–W(s)": [2.73], "Cl5–W(s)": [2.66]}, "own_bonds_Å": {"Cl1–Si2": 2.06, "Si2–Cl3": 2.09, "Si2–Cl4": 2.08, "Si2–Cl5": 2.09}, "bader_charge_e": -0.26, "bader_charges_e": {"Cl1": -0.71, "Si2": 2.66, "Cl3": -0.73, "Cl4": -0.74, "Cl5": -0.73}, "work_function_eV": {"clean": 5.02, "with_it": 4.46}, "d_band_centre_of_the_bonded_atoms_when_clean_eV": 0.0, "largest_move_of_a_slab_atom_Å": 0.07, "wavenumbers_cm-1": "128i 44 48 55 80 84 118 130 145 193 198 281 502 510 515", "structure_Å": "Cl1 0.00 0.00 5.24; Si2 -0.02 0.01 3.17; Cl3 1.83 0.87 2.71; Cl4 -1.67 1.18 2.71; Cl5 -0.21 -2.02 2.71; W(s) 1.57 0.86 0.06; W(s) -1.18 0.84 0.05; W(s) -0.29 -1.77 0.06"}}, "notes": ["SiCl4* is taken as it lands from the gas, with no full bond from its Si to the slab. A form with one may be much lower, and may be the one in which it lands on another face.", "In RPBE the reactant lies above the free molecule at this structure, so that method's rates here mean little."], "run_times": ["a search for a fragment's poses with the learned potential PET-MAD (69 atoms): 231 s on 16 vCPUs (AMD EPYC).", "a search for a step's saddles with the learned potential PET-MAD (69 atoms): 1,374 s on 16 vCPUs (AMD EPYC).", "rev-vdW-DF2 search for a saddle and its ends in our DFT code, with the learned potential PET-MAD choosing the steps (69 atoms): 507 s on 16 vCPUs (AMD EPYC).", "rev-vdW-DF2 relaxation of a slab in our DFT code (64 atoms): 78 s on 16 vCPUs (Intel Xeon).", "rev-vdW-DF2 single point on a slab in our DFT code, with a search for lower electronic states, 3 runs (64 to 69 atoms): 122 to 327 s each on 16 vCPUs (AMD EPYC, Intel Xeon).", "r²SCAN+rVV10 single point on a slab in our DFT code, with a search for lower electronic states, 2 runs (64 to 69 atoms): 151 s each on 16 vCPUs (AMD EPYC).", "optB88-vdW single point on a slab in our DFT code, with a search for lower electronic states, 2 runs (64 to 69 atoms): 45 to 75 s each on 16 vCPUs (AMD EPYC).", "RPBE single point on a slab in our DFT code, with a search for lower electronic states, 2 runs (64 to 69 atoms): 29 to 97 s each on 16 vCPUs (AMD EPYC, Intel Xeon).", "searches for saddles and their ends with a learned potential, and not DFT (69 atoms): 19 s on one shared H100.", "rev-vdW-DF2 force constants of an adsorbate by finite differences in our DFT code (69 atoms): 670 s on 16 vCPUs (AMD EPYC)."]}